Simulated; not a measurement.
{"material": "amorphous SiO₂/largely crystalline HfO₂ with an oxide layer of 50% Dy and 50% Zr, at 3.6×10¹⁴ cations/cm²", "family": "thinner and thicker dipole layers between amorphous silica and largely crystalline hafnia", "design": {"dopant": "Dy", "codopant": "Zr", "share": 50, "cations": 4}, "added_cations_1e14_per_cm2": {"Dy": 1.81, "Zr": 1.81}, "method": "Learned potentials made this structure. NEP89 quenched the two films, and PET-MAD relaxed them, and then, with every mass set to 25 u, melted the middle of the stack at 5000 K, held it at 3200 K for 4.5 ps, cooled it to 1400 K in 9 ps and then to 100 K, and relaxed it. r²SCAN in our DFT code at 500 eV (PAW, Γ point, dipole correction) then relaxed it for up to 12 steps, towards 0.12 eV/Å. Atoms tagged 0 stayed where the potentials put them, and those tagged 2 moved as one body. The undoped stacks' and crystalline oxides' values were calculated beforehand in our DFT code, with the same PAW files. A threshold shift is the vacuum step of a blank, which is the same stack with a layer of HfO₂, less this stack's. The learned potential is poor for open 4f shells, so it melted Y in place of Dy, and only the DFT relaxation tells the two apart. There Dy is trivalent, with its 4f electrons held in the core, so their levels are left out of the gap. The blank's layer has as many cations as this one. What HSE06 adds to the blank is taken from a blank with eight. No cell was tested for whether bonds still join the silica to the hafnia.", "check_against_measurements": "At this dose the method failed its check. With La, Al and Y, mean shifts from the blank were 0.165 V off, where predicting no shift gives 0.166, though the three came out in the measured order. From the stack with no layer, which wasn't the check's zero, they were 0.05 V off. The measured values were interpolated or scaled from other doses, and the other elements and quantities are unchecked at this one. Measured with Dy alone, in other stacks: about −0.25 V from a 1 nm cap, of which an unknown share reached the interface (Van Elshocht et al., Journal of Vacuum Science and Technology B 27, 209, 2009). No measured shift was compared for Zr.", "limits": "There is no silicon channel, gate metal or fixed charge, and the layer was put at the interface by hand. The potentials have no explicit long-range electrostatics. PET-MAD's energies favour large dipoles more than r²SCAN's do, so it probably exaggerates differences between layers. The slab's free faces can set its gap. The melt's height is fixed by an assumed volume for each oxide, which the added thickness mostly repeats.", "note": "This is one small glass. Its step scatters from glass to glass by 0.6 to 1.2 V, depending on the layer, so only the mean of many is a prediction. A state's shares are as our DFT code divides it among the atoms, and another division would give other shares.", "caution": "Some of these results are doubtful; see the notes after them.", "zero_of_the_shifts": "The blank only adds HfO₂ to HfO₂, which should shift nothing, yet its vacuum step lies 0.21 ± 0.05 V from that of the stack with no layer, for an unknown cause. So the zero of these shifts is unsure by about that much, and those from the blank were mostly more negative than the measured ones. This layer's mean shift is negative from the blank and positive from the stack with no layer, so the calculation doesn't show which way it moves a threshold.", "threshold_shift_of_all_cells_V": {"mean": -0.064, "standard_error": 0.065, "cells": 128, "mean_from_the_stack_with_no_layer": 0.15}, "r2SCAN": {"vacuum_step_hafnia_less_silica_eV": -0.946, "slab_gap_eV": 4.375, "highest_filled_state_shares": {"O": 0.95, "Si": 0.0, "Hf": 0.05, "Zr": 0.0, "Dy": 0.0}, "lowest_empty_state_shares": {"O": 0.41, "Si": 0.01, "Hf": 0.48, "Zr": 0.1, "Dy": 0.0}, "threshold_shift_V": -0.892, "largest_force_left_eV_per_angstrom": 0.279, "dopants": {"Dy": {"effective_coordination_number": 5.51, "oxygen_bond_angstrom": 2.3, "share_of_its_oxygens_on_Si": 0.18, "share_of_its_oxygens_on_Hf": 0.82}, "Zr": {"effective_coordination_number": 4.83, "oxygen_bond_angstrom": 2.028, "share_of_its_oxygens_on_Si": 0.3, "share_of_its_oxygens_on_Hf": 0.8}}, "Si_O_Si_bridges": 43, "oxygens_on_one_Si": 10, "O_O_bonds": 0}, "structure_from_the_learned_potentials": {"cell_angstrom": [10.5, 10.5, 28.0], "elements": "O Si Si O O Si Si O O Si O O O O O O Si Si O O O O O Si O O O O O Si O O Si Si Si O O O O O Si O Si O O Si O Si O O O O O O Si Si Si O Si O Si O O O O O Si Si Si O O O O O O O Hf O O Hf Hf O Hf O Hf O O Hf O O O Hf O O Hf O Hf O O Hf O O O O Hf O O O Hf Hf O O O Hf O Hf O Hf O O O Hf O Hf O Hf O O O Hf O O Hf O O Hf O Hf O O O Hf O O O Zr Dy O Dy O O O Zr O O", "tags": "01110110100100100000110011110000010110001101001101000110001101001101100012212112121121211212222111121122221221122221211121122112121112212211212211111111111", "positions_angstrom": [[3.617, 1.126, 7.398], [0.687, 4.114, 11.94], [8.303, 0.59, 12.042], [8.604, 1.027, 10.488], [2.63, 7.328, 5.571], [7.039, 5.606, 11.366], [1.58, 1.3, 10.712], [6.095, 4.151, 5.808], [7.537, 6.747, 12.495], [1.507, 3.139, 6.194], [9.418, 0.23, 6.025], [1.921, 8.273, 10.002], [2.141, 4.634, 5.955], [0.182, 6.115, 6.017], [6.048, 2.926, 10.231], [10.441, 2.784, 5.862], [6.279, 2.517, 5.998], [1.749, 6.162, 6.347], [7.219, 9.412, 6.877], [8.988, 1.961, 7.948], [2.103, 10.464, 11.508], [10.086, 4.316, 13.088], [2.459, 2.173, 5.297], [8.832, 9.543, 6.978], [6.658, 4.342, 12.32], [4.283, 8.682, 10.912], [8.226, 5.194, 10.418], [8.0, 9.431, 11.997], [9.32, 8.074, 6.582], [2.61, 7.685, 8.667], [4.846, 8.746, 6.338], [6.202, 2.205, 7.597], [6.778, 5.261, 6.799], [5.336, 8.234, 15.711], [9.443, 6.507, 6.953], [0.506, 0.967, 9.565], [7.001, 1.564, 12.342], [1.699, 2.822, 7.789], [9.465, 6.393, 8.585], [7.808, 2.2, 5.547], [8.69, 7.993, 12.262], [5.789, 6.393, 10.731], [3.26, 8.761, 6.114], [9.511, 7.402, 10.986], [5.09, 1.649, 5.282], [9.194, 1.832, 6.323], [2.917, 1.751, 9.928], [2.686, 8.942, 11.278], [9.324, 9.931, 8.476], [0.296, 5.009, 10.593], [3.969, 6.852, 8.98], [2.619, 8.9, 7.592], [6.53, 4.688, 8.298], [9.454, 0.784, 13.134], [6.062, 2.802, 11.863], [3.077, 2.262, 8.425], [6.088, 8.315, 7.244], [6.265, 6.781, 6.754], [9.606, 6.007, 10.132], [2.117, 4.611, 12.49], [3.602, 1.123, 5.767], [4.647, 2.685, 12.617], [8.343, 5.433, 6.454], [1.749, 6.509, 7.955], [5.93, 8.117, 14.206], [4.957, 6.631, 15.993], [5.746, 3.326, 8.676], [9.454, 0.9, 9.134], [5.042, 7.593, 9.949], [5.972, 8.356, 8.877], [3.092, 10.142, 5.264], [4.138, 3.494, 8.525], [0.886, 6.198, 19.108], [0.233, 7.968, 20.712], [0.282, 9.719, 22.667], [9.07, 7.761, 17.468], [1.648, 9.718, 21.192], [9.392, 2.626, 18.61], [9.45, 0.554, 16.829], [6.896, 2.711, 21.211], [0.251, 8.047, 18.618], [5.485, 0.966, 20.722], [6.155, 6.174, 14.12], [1.539, 1.083, 17.001], [9.488, 4.462, 22.303], [1.27, 4.514, 16.938], [8.34, 9.715, 22.732], [0.134, 4.365, 18.642], [6.647, 2.761, 19.102], [8.008, 4.461, 20.924], [3.662, 5.404, 18.227], [6.896, 6.212, 21.21], [3.083, 9.716, 22.726], [8.342, 6.215, 22.732], [1.647, 2.717, 21.189], [9.472, 9.755, 18.995], [2.914, 6.037, 16.55], [3.563, 4.276, 15.743], [6.866, 1.067, 17.05], [6.9, 9.713, 21.206], [1.456, 9.744, 18.914], [4.517, 5.365, 13.583], [5.526, 2.711, 22.683], [5.481, 4.461, 20.724], [1.646, 6.218, 21.192], [2.762, 7.968, 20.908], [9.119, 5.03, 17.48], [8.011, 7.963, 20.919], [9.486, 7.964, 22.302], [5.353, 4.414, 18.61], [6.66, 6.041, 18.98], [5.482, 7.957, 20.724], [8.341, 2.711, 22.736], [9.489, 0.964, 22.301], [5.527, 6.21, 22.683], [2.534, 2.901, 16.92], [0.231, 4.466, 20.711], [7.973, 2.791, 17.179], [1.223, 9.699, 15.205], [4.264, 2.669, 17.976], [0.284, 2.717, 22.668], [3.364, 3.76, 13.716], [3.985, 9.06, 15.761], [4.23, 4.465, 22.304], [5.526, 9.714, 22.673], [5.476, 1.01, 18.6], [4.009, 10.404, 18.034], [2.765, 0.965, 20.906], [1.361, 6.373, 15.043], [4.23, 7.964, 22.304], [9.238, 2.959, 15.633], [6.755, 9.938, 19.082], [0.119, 0.941, 18.556], [2.761, 4.47, 20.908], [0.282, 6.215, 22.669], [2.523, 9.725, 16.986], [0.236, 0.971, 20.71], [4.231, 0.964, 22.303], [2.018, 2.516, 14.868], [1.453, 2.753, 18.953], [8.013, 0.964, 20.916], [7.57, 6.319, 17.22], [3.084, 2.716, 22.719], [3.084, 6.218, 22.724], [7.841, 5.892, 15.213], [1.073, 8.084, 14.109], [9.946, 4.959, 15.115], [2.333, 8.158, 12.627], [0.089, 1.246, 14.912], [1.879, 7.807, 17.273], [6.608, 4.325, 16.994], [0.968, 2.499, 11.615], [8.023, 9.744, 17.576], [6.636, 8.384, 16.706], [9.667, 7.961, 13.544]]}, "structure_after_r2SCAN": {"cell_angstrom": [10.5, 10.5, 28.0], "elements": "O Si Si O O Si Si O O Si O O O O O O Si Si O O O O O Si O O O O O Si O O Si Si Si O O O O O Si O Si O O Si O Si O O O O O O Si Si Si O Si O Si O O O O O Si Si Si O O O O O O O Hf O O Hf Hf O Hf O Hf O O Hf O O O Hf O O Hf O Hf O O Hf O O O O Hf O O O Hf Hf O O O Hf O Hf O Hf O O O Hf O Hf O Hf O O O Hf O O Hf O O Hf O Hf O O O Hf O O O Zr Dy O Dy O O O Zr O O", "tags": "01110110100100100000110011110000010110001101001101000110001101001101100012212112121121211212222111121122221221122221211121122112121112212211212211111111111", "positions_angstrom": [[3.617, 1.126, 7.398], [0.735, 4.129, 11.952], [8.257, 0.627, 12.004], [8.591, 1.079, 10.468], [2.63, 7.328, 5.571], [7.032, 5.607, 11.36], [1.585, 1.313, 10.715], [6.095, 4.151, 5.808], [7.515, 6.845, 12.419], [1.507, 3.139, 6.194], [9.418, 0.23, 6.025], [1.921, 8.26, 10.006], [2.141, 4.634, 5.955], [0.182, 6.115, 6.017], [6.017, 2.901, 10.221], [10.441, 2.784, 5.862], [6.279, 2.517, 5.998], [1.749, 6.162, 6.347], [7.219, 9.412, 6.877], [8.988, 1.961, 7.948], [2.097, 10.463, 11.482], [10.201, 4.293, 13.168], [2.459, 2.173, 5.297], [8.832, 9.543, 6.978], [6.713, 4.314, 12.262], [4.275, 8.656, 10.93], [8.232, 5.234, 10.417], [7.992, 9.468, 11.904], [9.32, 8.074, 6.582], [2.61, 7.685, 8.667], [4.846, 8.746, 6.338], [6.202, 2.205, 7.597], [6.778, 5.261, 6.799], [5.109, 8.453, 15.69], [9.443, 6.507, 6.953], [0.499, 0.988, 9.577], [6.925, 1.538, 12.318], [1.699, 2.822, 7.789], [9.465, 6.393, 8.585], [7.808, 2.2, 5.547], [8.703, 8.049, 12.186], [5.775, 6.373, 10.714], [3.26, 8.761, 6.114], [9.566, 7.415, 10.969], [5.09, 1.649, 5.282], [9.194, 1.832, 6.323], [2.919, 1.752, 9.924], [2.678, 8.942, 11.279], [9.324, 9.931, 8.476], [0.28, 4.991, 10.608], [3.969, 6.852, 8.98], [2.619, 8.9, 7.592], [6.53, 4.688, 8.298], [9.377, 0.849, 13.119], [6.037, 2.822, 11.858], [3.077, 2.262, 8.425], [6.088, 8.315, 7.244], [6.265, 6.781, 6.754], [9.621, 6.01, 10.127], [2.184, 4.685, 12.382], [3.602, 1.123, 5.767], [4.639, 2.783, 12.653], [8.343, 5.433, 6.454], [1.749, 6.509, 7.955], [5.536, 8.476, 14.132], [5.164, 6.808, 15.985], [5.746, 3.326, 8.676], [9.454, 0.906, 9.13], [5.04, 7.588, 9.946], [5.972, 8.356, 8.877], [3.092, 10.142, 5.264], [4.138, 3.494, 8.525], [0.603, 6.594, 19.013], [-0.076, 8.374, 20.616], [-0.028, 10.125, 22.571], [8.725, 8.142, 17.423], [1.338, 10.123, 21.096], [9.134, 3.005, 18.528], [9.268, 0.871, 16.701], [6.587, 3.116, 21.115], [-0.09, 8.429, 18.527], [5.176, 1.371, 20.626], [6.08, 6.563, 14.037], [1.275, 1.499, 16.928], [9.179, 4.867, 22.207], [0.969, 4.845, 16.821], [8.031, 10.121, 22.636], [-0.13, 4.763, 18.544], [6.371, 3.151, 19.004], [7.698, 4.866, 20.828], [3.426, 5.879, 18.118], [6.587, 6.617, 21.114], [2.774, 10.121, 22.631], [8.033, 6.62, 22.636], [1.338, 3.122, 21.094], [9.198, 10.175, 18.925], [2.772, 6.556, 16.433], [3.32, 4.751, 15.661], [6.66, 1.49, 16.969], [6.59, 10.118, 21.11], [1.218, 10.135, 18.797], [4.626, 5.507, 13.513], [5.217, 3.116, 22.587], [5.171, 4.866, 20.628], [1.337, 6.623, 21.096], [2.453, 8.374, 20.812], [8.834, 5.383, 17.394], [7.701, 8.368, 20.823], [9.177, 8.369, 22.206], [5.093, 4.823, 18.522], [6.4, 6.429, 18.879], [5.173, 8.362, 20.628], [8.031, 3.116, 22.64], [9.179, 1.37, 22.205], [5.218, 6.615, 22.587], [2.313, 3.313, 16.832], [-0.079, 4.872, 20.615], [7.75, 3.22, 17.087], [1.206, 10.149, 15.049], [3.994, 3.098, 17.936], [-0.026, 3.122, 22.572], [3.386, 3.957, 13.703], [3.513, 8.639, 15.942], [3.92, 4.87, 22.209], [5.216, 10.119, 22.578], [5.232, 1.417, 18.459], [3.88, 10.872, 17.474], [2.455, 1.371, 20.81], [1.252, 6.66, 14.935], [3.92, 8.37, 22.209], [9.059, 3.314, 15.572], [6.454, 10.35, 18.98], [-0.145, 1.351, 18.459], [2.451, 4.875, 20.812], [-0.027, 6.62, 22.573], [2.192, 10.099, 16.904], [-0.074, 1.376, 20.614], [3.921, 1.369, 22.207], [2.031, 2.766, 14.827], [1.181, 3.155, 18.883], [7.704, 1.369, 20.82], [7.266, 6.68, 17.093], [2.774, 3.122, 22.623], [2.774, 6.624, 22.628], [7.758, 6.251, 15.102], [0.999, 8.411, 14.109], [9.832, 5.299, 15.063], [2.277, 8.216, 12.647], [-0.055, 1.657, 14.815], [1.347, 8.207, 17.089], [6.356, 4.674, 16.901], [1.004, 2.51, 11.644], [7.772, 10.158, 17.49], [6.354, 8.872, 16.616], [9.623, 8.068, 13.509]]}, "notes_on_the_results": {"known_limit": "Where our DFT code holds a lanthanide's 4f shell in the core, it uses pslibrary's PAW files with an added f projector. That projector was set by agreement with VASP, so a repeat in VASP isn't wholly independent. "}, "run_times": ["melt and quench of 2 cells with the learned potential PET-MAD, 64 runs (155 atoms): 1,913 to 5,503 s each on 4 vCPUs (AMD EPYC, Intel Xeon).", "r²SCAN relaxation in our DFT code, 128 runs (155 atoms): 96 to 713 s each on 16 vCPUs (AMD EPYC, Intel Xeon).", "HSE06 single point in our DFT code, 4 runs (155 atoms): 552 to 812 s each on 16 vCPUs (AMD EPYC)."]}